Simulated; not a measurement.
{"formula": "BaCeI4", "space_group": "C2/c", "property": "magnetic ground state among collinear orders", "method": {"name": "r²SCAN+U (U = 1 eV on Ce)", "program": "dft", "known_error": "On oxides and halides of Ce and uranium we have tested it on only two measured magnets, which are too few to give its error."}, "notes": ["The moments are spins alone, and a site's is that within a sphere whose radius is about 0.4 of its atom's shortest bond.", "The values with spin–orbit coupling rest on a further run, with no atom moved and the spins started along c. All the others leave it out. A small change in Ce's spin doesn't show that the coupling matters little."], "caution": "Some of these results are doubtful; see the notes after them.", "values": {"magnetic_order": "antiferromagnetic", "kind_of_order_is_decided_in_this_method": false, "net_moment_μB_per_formula_unit": 0.0, "site_moments_μB": {"Ce": [1.4, -1.4]}, "with_spin_orbit": {"sizes_of_spin_moments_μB": {"Ce": 1.38}}, "without_it_on_the_same_k_points": {"sizes_of_spin_moments_μB": {"Ce": 1.4}}, "list_of_orders": [{"order": "the ground state's order (spins opposed in half of the Ce–Ce pairs at 3.76 Å and none at 8.86 Å)", "energy_meV_per_magnetic_atom": -1.8}, {"order": "spins opposed in half of the Ce–Ce pairs at 3.76 Å and all at 8.86 Å", "energy_meV_per_magnetic_atom": -1.3}, {"order": "spins opposed in none of the Ce–Ce pairs at 3.76 Å and half at 8.86 Å", "energy_meV_per_magnetic_atom": 0.0}, {"order": "parallel spins", "energy_meV_per_magnetic_atom": 0}, {"order": "spins opposed in all of the Ce–Ce pairs at 3.76 Å and all at 8.86 Å", "energy_meV_per_magnetic_atom": 25}]}, "structure": {"cell": {"a": 10.498, "b": 15.265, "c": 7.547, "beta": 122.84}, "sites": [["Ba", "4e", 0, 0.1353, 0.25], ["Ce", "4e", 0, 0.5002, 0.25], ["I", "8f", 0.1164, 0.3256, 0.5849], ["I", "8f", 0.2022, 0.0622, 0.7758]], "relaxed_in": "r²SCAN+U (U = 1 eV on Ce)", "starting_structure": "a measured one from the Crystallography Open Database"}, "ground_state": {"method": "r²SCAN+U", "program": "dft", "energy_above_hull_meV_per_atom": 0}, "notes_on_the_results": {"notes": ["By their coarse meshes of k-points, the list's energies can be several meV off.", "Its volume ends 6% larger than in the measured structure from which it began, which is beyond the usual error.", "The magnetic order is undecided, since the lowest states are too close to rank with confidence. One of them has a net moment of 1.6 μB per formula unit, and the values are for another. Spins are opposed in half of the Ce–Ce pairs at 3.77 Å. The spins form (1 1 −1) layers 3.3 Å apart, two up and two down.", "This is the lowest state found from ten collinear starts. The list's distances and energies, per Ce, are from rougher runs with fewer k-points, on the structure relaxed from parallel spins. With the two compared states relaxed and with the full k-points, this state lies 1.0 meV per Ce below parallel spins. The list leaves out further states, from 0.0 up.", "An order of the f orbitals shifts atoms by up to 0.01 Å, which is averaged out in the structure that is given.", "The electrons with a U may settle in several states, and this is the lowest that a search found in this cell. The orbitals with a U have less symmetry than the starting structure, and the atoms were free to follow. The moment on Ce is the spin alone, without the orbital moment, which opposes the spin and is usually larger. A run that starts from free atoms' orbitals, with high parallel spins, ends instead in another metallic state. That lies 4 meV per atom above the lowest state that a search of the orbitals finds, with both on a starting guess that a learned potential had relaxed and DFT hadn't.", "The crystal comes out as a metal with its U, which suits insulators: a U favours moments, and an order of charges or orbitals that would open a gap can be missed."]}}